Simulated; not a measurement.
{"formula": "YCoPdGe2", "space_group": "I-4m2", "property": "magnetic ground state among collinear orders", "method": {"name": "r²SCAN", "program": "dft", "known_error": "On metals of V to Ni other than oxides and halides in our tests, it told rightly whether a magnet has a net moment or is an antiferromagnet in 82 of 96, made strong magnets' net moments 14% too large on average, and gave moments to 13 of 22 that have no magnetic order. Its competing phases and elements may have used any of our builds. Put on one zero, their energies agreed within 0.13 meV per atom in nine of ten, but about one magnetic run in fifty ended in another state."}, "notes": ["The moments are spins alone, and a site's is that within a sphere whose radius is about 0.4 of its atom's shortest bond.", "r²SCAN puts the magnetic metals Cr, Fe and Co too low in energy beside many of their compounds, so one that has been made can seem unstable, most of all where that element is among its competing phases.", "Plain r²SCAN's moments in the antiferromagnetic metals that we tested were about right where the measured ones are large, but 1 to 2 μB too high where those are about 2 μB or less. Plain r²SCAN also gives moments, small or large, to many metals that have no magnetic order."], "caution": "Some of these results are doubtful; see the notes after them.", "structure": {"cell": {"a": 4.118, "c": 10.15}, "sites": [["Y", "2a", 0, 0, 0], ["Co", "2c", 0, 0.5, 0.25], ["Pd", "2d", 0, 0.5, 0.75], ["Ge", "4e", 0, 0, 0.3776]], "relaxed_in": "r²SCAN", "starting_structure": "a calculated one from the Alexandria database"}, "values": {"magnetic_order": "antiferromagnetic", "kind_of_order_is_decided_in_this_method": true, "net_moment_μB_per_formula_unit": 0.0, "site_moments_μB": {"Co": [1.56, -1.56]}, "list_of_orders": [{"order": "the ground state's order (spins opposed in all of the Co–Co pairs at 4.13 Å, half at 5.82 Å and none at 5.84 Å)", "energy_meV_per_magnetic_atom": -12.3}, {"order": "parallel spins", "energy_meV_per_magnetic_atom": 0}, {"order": "spins opposed in none of the Co–Co pairs at 4.13 Å, all at 5.82 Å and none at 5.84 Å", "energy_meV_per_magnetic_atom": 16.6}, {"order": "spins opposed in half of the Co–Co pairs at 4.13 Å, half at 5.82 Å and all at 5.84 Å", "energy_meV_per_magnetic_atom": 84}]}, "ground_state": {"method": "r²SCAN", "program": "dft", "energy_above_hull_meV_per_atom": 9}, "notes_on_the_results": {"notes": ["By their coarse meshes of k-points, the list's energies can be several meV off.", "Spins are opposed in all of the Co–Co pairs at 4.12 Å and in none at 5.82 Å. The spins form alternating (110) layers, 2.9 Å apart.", "This is the lowest state found from five collinear starts. The list's distances and energies, per Co, are from rougher runs with fewer k-points, on the structure relaxed from parallel spins. With the two compared states relaxed and with the full k-points, this state lies 17.3 meV per Co below parallel spins. The list leaves out the state without moments, which lies at +385."]}}